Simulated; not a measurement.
{"formula": "Ga2SiO4F2", "space_group": "Pnma", "property": "band gap under pressure", "method": {"name": "r²SCAN, from cells of slightly less and more volume with the shape and atoms relaxed, at 0 K", "program": "dft", "known_error": "In our tests of r²SCAN on nine mostly stiff crystals without moments, the gap's dE/d ln V was on average 1.0 eV from the measured one and its dE/dP 7 meV per GPa, though a soft crystal's error per GPa can be many times that."}, "notes": ["The remaining notes are on the crystal's structure and ground state.", "The gap in r²SCAN is typically 20 to 30% too narrow, by our tests."], "structure": {"cell": {"a": 9.043, "b": 8.64, "c": 4.748}, "sites": [["Ga", "8d", 0.1287, 0.0843, 0.0992], ["Si", "4c", 0.4388, 0.25, 0.8965], ["O", "4c", 0.0269, 0.25, 0.3008], ["O", "4c", 0.2593, 0.25, 0.9556], ["O", "8d", 0.0111, 0.5954, 0.2172], ["F", "8d", 0.2483, 0.5648, 0.918]], "relaxed_in": "r²SCAN", "starting_structure": "a guess, made by putting other elements into another crystal's structure, and relaxing or resizing it with learned potentials"}, "values": {"gap_slope_with_pressure_meV_per_GPa": 57.5, "gap_slope_with_log_volume_eV": -8.56, "least_direct_gap_slope_with_log_volume_eV": -8.56, "hydrostatic_bulk_modulus_GPa": 149}, "ground_state": {"method": "r²SCAN", "program": "dft", "energy_above_hull_meV_per_atom": 0, "band_gap_eV": 4.9, "magnetic_order": "none"}, "notes_on_the_results": {"notes": ["With 2% less and more volume (steps of 0.02 in ln V), and the shape and atoms relaxed, the pressure changes by +3.07 and −2.89 GPa, which is a bulk modulus of 149 GPa. Each 1% of volume changes a by 0.24%, b by 0.40% and c by 0.37%.", "The r²SCAN gap changes by +168 meV when squeezed and by −175 meV when stretched, so dE/d ln V is −8.56 eV and dE/dP is 57.5 meV per GPa.", "The gap stays direct, so the least direct gap has nearly the same slope."]}, "run_times": {"this_property": ["r²SCAN relaxation in a fixed cell, 6 runs (36 atoms, 108 k-points): from 17 s to 45 s (both of those: 3 steps) on 16 vCPUs, summing to 2.6 min.", "r²SCAN single point with band energies, 3 runs (36 atoms, 24 k-points, bands at 46 k-points): 11 to 28 s each on 16 vCPUs, summing to 51 s.", "Together these used 56 vCPU-minutes."]}}